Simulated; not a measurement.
{"formula": "Ba2La4CuPtO10", "space_group": "Cmmm", "property": "band gap", "method": {"name": "HSE06, without phonons or spin–orbit coupling, but for the values that name the coupling", "program": "dft", "known_error": "In our tests on nine magnetic oxides of copper, HSE06's gap was always wider than the measured one, by 1.4 eV on average."}, "notes": ["The least direct gap is taken within one spin.", "HSE06's band edges were sought on its k-mesh, at points where the ground state's bands lie at or near their edges, and where its own levels pointed to a narrower gap. So a place that symmetry doesn't fix is usually taken from those bands, and is only rough.", "Excitations within a partly filled d shell can absorb light far below this gap.", "That is with the moments along c, and is only an estimate, since a magnet's band edges may be other states in the two methods.", "Coordinates of k are in the reciprocal axes of the conventional cell.", "The remaining notes are on the crystal's structure and ground state.", "r²SCAN binds monovalent Cu in oxides too weakly against divalent Cu and the metal, by about 0.1 eV for each Cu atom in our test against measurement. So it makes Cu₂O unstable against CuO and Cu, though the real one is stable.", "r²SCAN can choose the wrong magnetic order, or give one to a crystal that really has none."], "caution": "The crystal's structure or ground state is in some doubt; see the notes after the results.", "values": {"band_gap_eV": 3.33, "gap_type": "indirect, but nearly direct", "valence_top_at": "zone-boundary point k = (0, 1, 0.5)", "conduction_bottom_at": "near k = (0.16, 0.56, 0.34)", "least_direct_gap_eV": 3.36, "least_direct_gap_at": "near k = (0, 0.67, 0.5)", "band_gap_with_spin_orbit_eV": 3.24, "sizes_of_the_largest_moments_within_atomic_spheres_μB": {"Cu": 0.68}}, "structure": {"cell": {"a": 9.699, "b": 9.761, "c": 5.899}, "sites": [["Ba", "4e", 0.25, 0.25, 0], ["La", "4h", 0.1725, 0, 0.5], ["La", "4j", 0, 0.3229, 0.5], ["Cu", "2a", 0, 0, 0], ["Pt", "2b", 0.5, 0, 0], ["O", "4f", 0.25, 0.25, 0.5], ["O", "8n", 0, 0.1374, 0.2391], ["O", "8o", 0.3561, 0, 0.2441]], "relaxed_in": "r²SCAN", "starting_structure": "a calculated one from the Materials Project"}, "ground_state": {"method": "r²SCAN", "program": "dft", "energy_above_hull_meV_per_atom": 1, "band_gap_eV": 1.52, "band_gap_with_spin_orbit_eV": 1.43, "magnetic_order": "ferromagnetic", "kind_of_order_is_decided_in_this_method": false}, "notes_on_the_results": {"notes": ["Both edges belong to the minority spin.", "The gap with spin–orbit coupling is HSE06's, less the 0.09 eV that the coupling takes from the gap in r²SCAN on this structure.", "The remaining notes are on the crystal's structure and ground state.", "The magnetic order is undecided, since the lowest states are too close to rank with confidence.", "The gap depends on the order: in r²SCAN and on the same k-points, another state, with opposed spins and no net moment, has a gap that is 0.05 eV wider."]}, "run_times": {"this_property": ["HSE06 single point with band energies (18 atoms, 36 k-points, bands at 6 k-points, spin-polarised): 81 s on 16 vCPUs (AMD EPYC)."]}}